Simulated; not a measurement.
{"film": "amorphous InGaZnO₄ of low density (5.53 g/cm³)", "defect": "one added H", "series": "Added H atoms in amorphous InGaZnO₄ of low density (5.53 g/cm³), from site to site", "method": "Plane-wave PAW DFT in our DFT code, at the one k-point (¼, ¼, ¼) and at the film's own fixed lattice. r²SCAN found the structures, with the middle of a smooth cutoff at 330 eV in the searches and then at 540 eV. HSE06, DD-PBE0 and HISS are single points at those structures, at 510 eV. DD-PBE0 has 1/ε∞ = 0.292 of exact exchange, by the film's calculated ε∞, and HISS is a double range-separated hybrid. An even number of electrons was relaxed without spin, and then tested for a lower magnetic state in r²SCAN, but in the hybrids only at saddles with a narrow gap. \"HSE06, relaxed\" is no single point, but has each structure converged again in HSE06. At each charge DFT relaxed starting structures about the site, and for a full shell that stayed there a learned potential proposed more. The lowest form at the site was taken, which needn't be the lowest in the cell. Where hops were searched, it then settled, step by step, into any lower minimum that it reaches with its electrons kept, either over less than 0.2 eV or, if that minimum is no hop away, by a way no higher than its lowest hop. Values are for the settled form unless they say otherwise. H was searched throughout one sphere, of radius 3.5 Å about an O, so its forms lie at different places. At +1 it's a hydroxyl. At −1 it was searched as H⁻ on metal, and separately as a hydroxyl beside two electrons that metals trap within 4.2 Å of the H, and a level takes the lower of those in each method unless it says otherwise. That second search mostly began by drawing two metals together as the O between them made way. It had no learned potential, hops or settling, so how fast its form arises is unknown, and charge 0 wasn't started from it. A hop moves an O or H by over 1.5 Å to another site, or changes what an H is bonded to. It keeps any trapped electrons at every minimum and saddle on its way, and in r²SCAN has a barrier back of at least 0.15 eV. Its barrier is r²SCAN's highest saddle over the start, with no zero-point energy or correction for images. Where it has several, those within 0.1 eV of that one were tested too, and some lower ones, as where its prefactor is large. Its rate adds the waiting time over any of them that lengthens the wait by a quarter or more in some method. An untested one may still be the slowest. A rate is along that one way, and counts no time in any minimum but the start. A hop's end may fall further. A single hop may be undone, so these aren't the activation energies of diffusion. Climbing-image nudged elastic bands (NEBs) ran towards the likeliest neighbouring minima. A saddle was sought at each hump, and any that converged was relaxed down both sides, until saddles, or NEBs with no hump, joined the two ends, or a few rounds had run. The lowest hops found are given, with each sort of end in turn. Rates are from harmonic transition-state theory with quantum modes and no thermal expansion, times Skodje and Truhlar's tunnelling factor for a parabolic barrier. A prefactor is one saddle's rate divided by exp(−barrier/kT), so it includes the zero-point energy, which the barrier leaves out. Every method's rate has r²SCAN's prefactor, in which any other mode within 15 cm⁻¹ of zero counts as 15. The modes are the whole cell's, at the lower cutoff. Structures and charges are r²SCAN's. In, Ga and Zn count as bonded to O within 2.65, 2.35 and 2.5 Å, and to H within 2.45, 2.2 and 2.25. A bond to O is broken or made if it passes that by 0.15 Å on both sides. Coordinates are in Å from the O, the vacant site, the H or the middle of two H.", "film's_making": "The film is modelled by 8 cubic, periodic and stoichiometric cells of 168 atoms, with no surface and no hydrogen of their own. A learned potential cooled each from a melt, at 10 K/ps from 1,900 to 700 K, in a swollen box that it then released, which left it less dense, with wider voids. r²SCAN relaxed the cells to zero pressure, though a cube keeps a shear stress of about 1 GPa, and aged them: it put a vacancy (neutral, and +2) or a proton at each O, or a hydride beside each metal atom, relaxed, undid that and relaxed again, and kept any form that was over 0.04 eV lower with no O–O or metal–metal bond. A wider search can still find lower ones. A sputtered or ALD film isn't made so, and its structure may differ.", "known_errors": "At 34 sites r²SCAN's search was repeated with twice the effort and another seed. Of their 50 lowest barriers, 37 stayed within 0.05 eV. The rest moved by a median of 24%, and three several-fold, mostly as the defect began in another form. At the full cutoff and with opposite finite differences, 12 hops' r²SCAN prefactors moved by 0.08 of a decade (root mean square; 20%), but the harmonic approximation itself wasn't tested. Converged again in cells eight times as large, in r²SCAN at the lower cutoff, 61 barriers moved by 0.10 eV (root mean square; 12% of their mean), and most where the defect rearranges the film widely. Nine more had saddles whose filled level lay over r²SCAN's conduction edge or within 0.3 eV of it, and at least four of those ionised. Even with their electrons kept at the defect, the nine fell by 25% on average (17% in HSE06 at those structures), and two by over 75%. At the same structures, 31 r²SCAN barriers differed in VASP by 0.05 eV (root mean square; 6%). Against the RPA at the same structures, 36 barriers of defects with H were on average 12% lower in r²SCAN, and 7 to 8% in HSE06 and DD-PBE0, while HISS's scattered by 12%. For 24 of bare vacancies, the root mean square difference was 5% in HSE06 and DD-PBE0, 10% in r²SCAN and 14% in HISS. ", "lab_check": "We found no measurement of single hops in a film, or of H⁻'s, so only H⁺'s long-range diffusion was tested. For H⁺ in crystalline In₂O₃, HSE06's diffusivity at 450 °C was 6 times the measured one, within our bar of 30 times, but its activation energy was 44% (0.21 eV) too high, which misses our bar of 25%. In amorphous InGaZnO₄, HSE06's diffusivity (a geometric mean of eight cells) was off from four measured ones by a factor of 12 (from the logarithms' root mean square), within the bar of 30, being about 12 times too low at 100 °C and 19 times too high at 400. Its activation energy was 54% (0.44 eV) over the slope through those four, which misses the bar of 25%, and the other methods' were 46 to 68% over. The search was widened after the first comparison, in which HSE06 had a factor of 14 and 61%. The four are from one study, by way of a later paper's figure, of films rich in H whose ratio we took to be 1:1:1, and don't lie on one line: deuterium's slope up to 200 °C is 0.89 eV, and H's from 300 °C is 1.29. In crystalline ZnO, where we set no bar as measured slopes disagree, HSE06's diffusivity at 300 °C was about 85 times two measured ones, which traps may lower. Models of films' anneals and transistors' drift that were built on like calculations have missed their tests against measurements.", "cell": {"atoms": "In24 Ga24 Zn24 O96", "side_Å": 13.19, "film's_density_g/cm³": 5.53}, "site": "cell 8, site 127, an O that was chosen at random, apart from its cell's others", "charges": [{"charge": "+1", "start": {"hydrogen_is": "a hydroxyl", "hydrogen": [{"nearest_O_Å": 0.977, "next_O_Å": 2.0, "between_those_O_Å": 2.84, "nearest_O's_metals": "In at 2.18 Å (5 O), In at 2.30 Å (5 O), In at 2.35 Å (6 O)", "Bader_charge_e": 0.6}]}, "search": "17 relaxations at neighbouring places, 29 NEBs and 32 saddles", "hops": [{"hop": "the proton moves to another O", "saddles_on_the_way": 4, "H_moves_Å": [4.01], "film's_change": {"furthest_move": "In by 1.33 Å", "move_over_0.5_Å": "1 In, 1 O and 1 Zn", "bonds_broken": "2 In–O and 1 Zn–O", "bonds_made": "2 In–O and 1 Zn–O"}, "saddle": {"its_unstable_mode_moves_most": "H", "hydrogen": [{"nearest_O_Å": 1.157, "next_O_Å": 1.3, "between_those_O_Å": 2.43, "nearest_O's_metals": "Zn at 1.99 Å (4 O), In at 2.23 Å (5 O), In at 2.30 Å (5 O), In at 2.43 Å (6 O)", "Bader_charge_e": 0.59}], "atoms_within_3.5_Å_of_the_moving_H_xyz": "H 0.00 0.00 0.00; O 1.05 0.07 0.48; O -1.11 -0.48 -0.48; Zn 0.04 1.30 1.68; In 0.45 -1.95 -0.73; O -0.87 2.31 0.30; O -0.01 -2.25 1.40; In -2.10 -1.35 1.26; In -2.52 1.07 -0.90; O -1.30 0.18 2.59; O 1.87 1.31 -1.90; In 0.39 2.76 -1.33; In 1.81 -1.32 2.15; In 3.09 0.28 -0.39; O -1.01 1.68 -2.51; O 0.89 -1.41 -2.83", "imaginary_wavenumber_cm⁻¹": 719}, "end": {"hydrogen_is": "a hydroxyl", "hydrogen": [{"nearest_O_Å": 0.975, "next_O_Å": 2.04, "between_those_O_Å": 2.73, "nearest_O's_metals": "In at 2.17 Å (6 O), In at 2.23 Å (6 O), In at 2.26 Å (6 O)", "Bader_charge_e": 0.58}]}, "end_over_the_start_eV": {"r²SCAN": 0.6, "HSE06": 0.56, "DD-PBE0": 0.52, "HISS": 0.47, "HSE06, relaxed": 0.55}, "barrier_eV": {"r²SCAN": 1.08, "HSE06": 1.0, "DD-PBE0": 0.97, "HISS": 0.91, "HSE06, relaxed": 1.0}, "barrier's_range_across_methods": {"eV": 0.17, "percent_of_their_mean": 17}, "zero-point_change_eV": -0.07, "other_saddles_that_slow_it": [{"over_r²SCAN's_highest_eV": {"r²SCAN": -0.02, "HSE06": -0.02, "DD-PBE0": -0.03, "HISS": -0.06}, "imaginary_wavenumber_cm⁻¹": 111, "zero-point_change_eV": 0.01, "prefactor_THz": {"100 °C": 3.2, "250 °C": 3.6, "400 °C": 3.8}}, {"over_r²SCAN's_highest_eV": {"r²SCAN": -0.14, "HSE06": -0.05, "DD-PBE0": 0.01, "HISS": 0.12}, "imaginary_wavenumber_cm⁻¹": 698, "zero-point_change_eV": -0.07, "prefactor_THz": {"100 °C": 160.0, "250 °C": 120.0, "400 °C": 100.0}}], "rates": {"100 °C": {"prefactor_THz": 19.0, "log10_of_the_rate_per_second": {"r²SCAN": -1.9, "HSE06": -0.9, "DD-PBE0": -0.3, "HISS": 0.2, "HSE06, relaxed": -0.9}, "range_in_decades": 2.1, "H's_rate_over_D's": 1.6}, "250 °C": {"prefactor_THz": 9.2, "log10_of_the_rate_per_second": {"r²SCAN": 2.1, "HSE06": 2.9, "DD-PBE0": 3.3, "HISS": 3.7, "HSE06, relaxed": 2.9}, "range_in_decades": 1.6, "H's_rate_over_D's": 1.6}, "400 °C": {"prefactor_THz": 6.1, "log10_of_the_rate_per_second": {"r²SCAN": 4.4, "HSE06": 4.9, "DD-PBE0": 5.2, "HISS": 5.7, "HSE06, relaxed": 5.0}, "range_in_decades": 1.3, "H's_rate_over_D's": 1.5}}, "notes": ["Its rates, and H's over D's (in r²SCAN), count the other saddles given too, while the barrier and the prefactor beside them are those of r²SCAN's highest alone. A height over it is from single points at both saddles, as the search left them, with spin tested only at a narrow gap. Relaxed HSE06 takes HSE06's."]}, {"hop": "the proton moves to another O", "saddles_on_the_way": 4, "at_the_highest": "H turns on its O", "H_moves_Å": [4.04], "film's_change": {"furthest_move": "In by 1.36 Å", "move_over_0.5_Å": "1 In, 4 O, 1 Ga and 2 Zn", "bonds_broken": "2 In–O, 1 Ga–O and 1 Zn–O", "bonds_made": "2 In–O, 1 Ga–O and 1 Zn–O"}, "saddle": {"its_unstable_mode_moves_most": "H", "hydrogen": [{"nearest_O_Å": 0.968, "next_O_Å": 2.35, "between_those_O_Å": 2.96, "nearest_O's_metals": "In at 2.12 Å (4 O), In at 2.15 Å (6 O)", "Bader_charge_e": 0.54}], "atoms_within_3.5_Å_of_the_moving_H_xyz": "H 0.00 0.00 0.00; O 0.30 -0.91 -0.14; In 0.24 1.75 -1.52; O 1.56 1.72 0.37; In 0.11 -1.32 1.96; O -1.31 2.13 -0.07; In -1.03 -1.64 -1.62; O -0.64 0.20 -2.54; O -1.81 -0.36 1.87; O 0.98 0.42 2.94; O -2.86 -1.40 -0.69; In 0.15 3.11 1.15; O 2.21 -1.92 1.66", "imaginary_wavenumber_cm⁻¹": 257}, "end": {"hydrogen_is": "a hydroxyl", "hydrogen": [{"nearest_O_Å": 0.984, "next_O_Å": 1.93, "between_those_O_Å": 2.69, "nearest_O's_metals": "In at 2.18 Å (5 O), In at 2.18 Å (6 O), In at 2.34 Å (6 O)", "Bader_charge_e": 0.59}]}, "end_over_the_start_eV": {"r²SCAN": 0.84, "HSE06": 0.81, "DD-PBE0": 0.78, "HISS": 0.79, "HSE06, relaxed": 0.8}, "barrier_eV": {"r²SCAN": 1.08, "HSE06": 1.04, "DD-PBE0": 1.01, "HISS": 1.05, "HSE06, relaxed": 1.04}, "barrier's_range_across_methods": {"eV": 0.06, "percent_of_their_mean": 6}, "zero-point_change_eV": 0.01, "rates": {"100 °C": {"prefactor_THz": 0.6, "log10_of_the_rate_per_second": {"r²SCAN": -2.8, "HSE06": -2.3, "DD-PBE0": -1.9, "HISS": -2.4, "HSE06, relaxed": -2.2}, "range_in_decades": 0.9, "H's_rate_over_D's": 1.2}, "250 °C": {"prefactor_THz": 0.61, "log10_of_the_rate_per_second": {"r²SCAN": 1.4, "HSE06": 1.8, "DD-PBE0": 2.0, "HISS": 1.7, "HSE06, relaxed": 1.8}, "range_in_decades": 0.6, "H's_rate_over_D's": 1.2}, "400 °C": {"prefactor_THz": 0.61, "log10_of_the_rate_per_second": {"r²SCAN": 3.7, "HSE06": 4.0, "DD-PBE0": 4.2, "HISS": 3.9, "HSE06, relaxed": 4.0}, "range_in_decades": 0.5, "H's_rate_over_D's": 1.2}}}, {"hop": "the proton moves to another O", "saddles_on_the_way": 1, "H_moves_Å": [2.96], "film's_change": {"furthest_move": "Zn by 0.33 Å"}, "saddle": {"its_unstable_mode_moves_most": "H", "hydrogen": [{"nearest_O_Å": 1.182, "next_O_Å": 1.25, "between_those_O_Å": 2.39, "nearest_O's_metals": "In at 2.06 Å (5 O), In at 2.12 Å (6 O)", "Bader_charge_e": 0.61}], "atoms_within_3.5_Å_of_the_moving_H_xyz": "H 0.00 0.00 0.00; O 1.03 -0.58 0.01; O -1.18 0.27 0.31; In 0.51 -0.93 1.97; O -0.43 0.29 -2.41; In 1.66 -0.24 -2.00; In -2.21 -0.31 -1.42; O 0.91 2.57 0.04; O 1.27 0.97 2.68; Ga -0.07 -3.06 -0.65; O -1.89 -2.41 -0.67; In -2.47 1.82 0.81; Ga 0.69 2.49 1.88; O -1.46 -1.04 2.75; O 1.34 -2.49 -1.83; O -0.11 -3.15 1.24", "imaginary_wavenumber_cm⁻¹": 755}, "end": {"hydrogen_is": "a hydroxyl", "hydrogen": [{"nearest_O_Å": 0.976, "next_O_Å": 2.23, "between_those_O_Å": 2.84, "nearest_O's_metals": "Zn at 2.12 Å (3 O), In at 2.25 Å (5 O), In at 2.28 Å (6 O)", "Bader_charge_e": 0.59}]}, "end_over_the_start_eV": {"r²SCAN": 0.33, "HSE06": 0.34, "DD-PBE0": 0.34, "HISS": 0.34, "HSE06, relaxed": 0.34}, "barrier_eV": {"r²SCAN": 1.25, "HSE06": 1.33, "DD-PBE0": 1.36, "HISS": 1.48, "HSE06, relaxed": 1.33}, "barrier's_range_across_methods": {"eV": 0.23, "percent_of_their_mean": 17}, "zero-point_change_eV": -0.16, "rates": {"100 °C": {"prefactor_THz": 3000.0, "log10_of_the_rate_per_second": {"r²SCAN": -1.4, "HSE06": -2.5, "DD-PBE0": -3.0, "HISS": -4.5, "HSE06, relaxed": -2.5}, "range_in_decades": 3.1, "H's_rate_over_D's": 4.5}, "250 °C": {"prefactor_THz": 780.0, "log10_of_the_rate_per_second": {"r²SCAN": 2.8, "HSE06": 2.1, "DD-PBE0": 1.7, "HISS": 0.6, "HSE06, relaxed": 2.1}, "range_in_decades": 2.2, "H's_rate_over_D's": 2.9}, "400 °C": {"prefactor_THz": 400.0, "log10_of_the_rate_per_second": {"r²SCAN": 5.2, "HSE06": 4.7, "DD-PBE0": 4.4, "HISS": 3.5, "HSE06, relaxed": 4.6}, "range_in_decades": 1.7, "H's_rate_over_D's": 2.4}}}]}, {"charge": "−1", "start": {"hydrogen_is": "H on metal", "hydrogen": [{"nearest_O_Å": 2.633, "its_metals": "In at 1.84 Å (5 O), In at 2.30 Å (5 O)", "Bader_charge_e": -0.46}]}, "search": "40 relaxations at neighbouring places, 20 NEBs and 27 saddles", "ionising": "It can give electrons to the conduction band, as it becomes a hydroxyl. In r²SCAN the lowest such way found has its top 1.26 eV over the start. That is only an upper bound, and has no rate, since the band lies well over its true edge at this k-point.", "hops": [{"hop": "from H on metal to a hydroxyl", "saddles_on_the_way": 2, "H_moves_Å": [1.6], "film's_change": {"furthest_move": "O by 1.45 Å", "move_over_0.5_Å": "4 O, 1 Zn and 2 In", "bonds_broken": "2 In–O and 2 Zn–O", "bonds_made": "2 In–O, 1 Ga–O and 1 Zn–O"}, "saddle": {"its_unstable_mode_moves_most": "H", "hydrogen": [{"nearest_O_Å": 1.296, "next_O_Å": 2.94, "between_those_O_Å": 3.03, "nearest_O's_metals": "Ga at 1.90 Å (4 O), Ga at 1.92 Å (4 O), Zn at 2.08 Å (5 O)", "Bader_charge_e": 0.18}], "atoms_within_3.5_Å_of_the_moving_H_xyz": "H 0.00 0.00 0.00; O -0.31 1.25 -0.12; In 0.68 -1.95 -0.24; Ga -0.15 1.53 -1.99; Zn -2.21 1.46 0.70; Ga 0.66 2.64 0.79; O -1.80 0.21 2.31; O -0.70 0.02 -2.87; In -1.36 -1.83 2.15; O 1.85 -1.49 -2.11; O 0.44 -1.10 3.17; O -3.36 0.30 -0.35; O 2.53 -2.02 1.04", "imaginary_wavenumber_cm⁻¹": 1245}, "end": {"hydrogen_is": "a hydroxyl", "hydrogen": [{"nearest_O_Å": 1.013, "next_O_Å": 2.82, "between_those_O_Å": 3.04, "nearest_O's_metals": "Ga at 1.94 Å (4 O), Ga at 1.95 Å (4 O), Zn at 2.14 Å (5 O)", "Bader_charge_e": 0.52}], "trapped_electrons": {"of_the_highest_filled_level": "In with 4 O has 27% (and gains 0.91 e)"}}, "end_over_the_start_eV": {"r²SCAN": 0.72, "HSE06": 0.77, "DD-PBE0": 0.89, "HISS": 1.17, "HSE06, relaxed": 0.77}, "barrier_eV": {"r²SCAN": 0.93, "HSE06": 1.02, "DD-PBE0": 1.14, "HISS": 1.41, "HSE06, relaxed": 1.02}, "barrier's_range_across_methods": {"eV": 0.48, "percent_of_their_mean": 44}, "zero-point_change_eV": -0.12, "rates": {"100 °C": {"prefactor_THz": 7600.0, "log10_of_the_rate_per_second": {"r²SCAN": 3.3, "HSE06": 2.1, "DD-PBE0": 0.5, "HISS": -3.2, "HSE06, relaxed": 2.2}, "range_in_decades": 6.5, "H's_rate_over_D's": 2.2}, "250 °C": {"prefactor_THz": 3200.0, "log10_of_the_rate_per_second": {"r²SCAN": 6.5, "HSE06": 5.7, "DD-PBE0": 4.6, "HISS": 1.9, "HSE06, relaxed": 5.7}, "range_in_decades": 4.6, "H's_rate_over_D's": 1.8}, "400 °C": {"prefactor_THz": 2200.0, "log10_of_the_rate_per_second": {"r²SCAN": 8.4, "HSE06": 7.7, "DD-PBE0": 6.8, "HISS": 4.8, "HSE06, relaxed": 7.7}, "range_in_decades": 3.6, "H's_rate_over_D's": 1.6}}, "notes": ["At the end, in r²SCAN, the highest filled level lies over the conduction edge or within 0.3 eV of it, so in a larger cell the band may take its electrons.", "Its prefactor is unusually large, as the modes are much softer at the saddle. The harmonic rate may be too high, or another of its saddles may limit it."]}, {"hop": "H moves among the metals", "saddles_on_the_way": 1, "H_moves_Å": [2.28], "film's_change": {"furthest_move": "Ga by 1.42 Å", "move_over_0.5_Å": "1 Ga", "bonds_broken": "1 Ga–O and 1 Zn–O", "bonds_made": "1 In–O"}, "saddle": {"its_unstable_mode_moves_most": "Ga", "hydrogen": [{"nearest_O_Å": 2.438, "its_metals": "Ga at 1.72 Å (3 O), In at 2.28 Å (5 O)", "Bader_charge_e": -0.5}], "atoms_within_3.5_Å_of_the_moving_H_xyz": "H 0.00 0.00 0.00; Ga 0.78 -0.42 1.48; In 0.25 -2.00 -1.05; O 1.73 -1.65 0.48; O -0.77 -0.26 2.44; O -1.58 2.22 -0.82; O -1.08 -2.58 0.52; In -2.46 -1.04 1.31; O 0.69 -0.76 -2.80; O 1.90 0.78 2.30", "imaginary_wavenumber_cm⁻¹": 104}, "end": {"hydrogen_is": "H on metal", "hydrogen": [{"nearest_O_Å": 2.426, "its_metals": "Ga at 1.54 Å (3 O)", "Bader_charge_e": -0.38}]}, "end_over_the_start_eV": {"r²SCAN": 0.67, "HSE06": 0.76, "DD-PBE0": 0.8, "HISS": 0.84, "HSE06, relaxed": 0.76}, "barrier_eV": {"r²SCAN": 1.06, "HSE06": 1.13, "DD-PBE0": 1.18, "HISS": 1.31, "HSE06, relaxed": 1.13}, "barrier's_range_across_methods": {"eV": 0.26, "percent_of_their_mean": 22}, "zero-point_change_eV": -0.04, "rates": {"100 °C": {"prefactor_THz": 14.0, "log10_of_the_rate_per_second": {"r²SCAN": -1.1, "HSE06": -2.2, "DD-PBE0": -2.8, "HISS": -4.6, "HSE06, relaxed": -2.1}, "range_in_decades": 3.5, "H's_rate_over_D's": 1.0}, "250 °C": {"prefactor_THz": 12.0, "log10_of_the_rate_per_second": {"r²SCAN": 2.9, "HSE06": 2.2, "DD-PBE0": 1.7, "HISS": 0.4, "HSE06, relaxed": 2.2}, "range_in_decades": 2.5, "H's_rate_over_D's": 1.0}, "400 °C": {"prefactor_THz": 11.0, "log10_of_the_rate_per_second": {"r²SCAN": 5.1, "HSE06": 4.6, "DD-PBE0": 4.2, "HISS": 3.2, "HSE06, relaxed": 4.6}, "range_in_decades": 1.9, "H's_rate_over_D's": 1.0}}}]}], "note_on_the_runs": "A run of rough relaxations has up to four, with the time of all and the steps of the longest.", "run_times": ["rough r²SCAN relaxations of a search, in our DFT code, 16 runs (169 atoms): 73 to 629 s each on 8 vCPUs (AMD EPYC).", "rough r²SCAN bands, with their saddles and descents, in our DFT code, 49 runs (169 atoms): 163 to 3,336 s each on 8 vCPUs (AMD EPYC, Intel Xeon).", "r²SCAN saddle search and single point, in our DFT code, 6 runs (169 atoms): 287 to 526 s each on 8 vCPUs (AMD EPYC).", "single points in HSE06, DD-PBE0, HISS, with the search for lower states, in our DFT code, 10 runs (169 atoms): 41 to 55 s each on one H200.", "HSE06 saddle search and single point, in our DFT code, 5 runs (169 atoms): 29 to 40 s each on one H200.", "r²SCAN relaxation and single point, in our DFT code, 5 runs (169 atoms): 233 to 304 s each on 8 vCPUs (AMD EPYC).", "HSE06 relaxation and single point, in our DFT code, 5 runs (169 atoms): 22 to 36 s each on one H200.", "the whole cell's rough r²SCAN force constants, by finite differences, in our DFT code, 7 runs (169 atoms): 177 to 453 s each on one H200.", "the whole cell's rough r²SCAN force constants, by finite differences, in our DFT code, 3 runs (169 atoms): 190 to 205 s each on one H100.", "single points in r²SCAN, HSE06, DD-PBE0, HISS, with the search for lower states, in our DFT code, 5 runs (169 atoms): 48 to 64 s each on one H100."]}